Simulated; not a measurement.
{"formula": "CaMn2Si2C", "space_group": "P4/mmm", "property": "Bader charges", "method": {"name": "r²SCAN, with Bader's analysis of the density", "program": "our DFT code", "known_error": "In our tests on over 100 crystals, our DFT code's and VASP's mean charges of an element differed by 0.01 e in the median, and by about 0.3 e at most, in perchlorates, where our DFT code's match a calculation with all the electrons."}, "notes": ["A Bader charge is not an oxidation state: in a salt it's usually smaller, and in an alloy it also counts how the atoms share the space.", "Our own script averages the atoms' charges, and gives any maximum of the density on a bond between two like atoms of a non-metal or metalloid to those atoms.", "Electrons between the atoms, as in an electride, count as an atom's unless the density has a maximum there.", "The remaining notes are on the crystal's structure and ground state.", "r²SCAN can give a metal moments that are too large, or that the real one lacks, and can choose the wrong order."], "structure": {"cell": {"a": 3.993, "c": 5.393}, "sites": [["Ca", "1a", 0, 0, 0], ["Mn", "2e", 0, 0.5, 0.5], ["Si", "2h", 0.5, 0.5, 0.224], ["C", "1b", 0, 0, 0.5]], "relaxed_in": "r²SCAN", "starting_structure": "a calculated one, made by putting other elements into a structure from the Materials Project or the Crystallography Open Database and relaxing it with the learned potential PET-OMat"}, "values": {"mean_charges_e": {"Ca": 1.38, "Mn": 0.65, "Si": -0.69, "C": -1.31}, "mean_basin_volumes_Å3": {"Ca": 12.5, "Mn": 10.8, "Si": 20.0, "C": 11.8}}, "ground_state": {"method": "r²SCAN", "program": "our DFT code", "energy_above_hull_meV_per_atom": 139, "magnetic_order": "antiferromagnetic"}, "run_times": {"this_property": ["Our DFT code, r²SCAN single point with Bader charges (12 atoms, 486 k-points, spin-polarised): 17 s on 16 vCPUs (AMD EPYC)."]}}